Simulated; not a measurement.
{"material": "amorphous As₃₅Te₆₀Se₅", "family": "infrared chalcogenide glasses", "design": {"base": "Te", "second": "Se", "second_percent": 5, "third": "As", "third_percent": 35, "fourth": null, "fourth_percent": 0}, "nominal_atomic_percent": {"As": 35.0, "Se": 5.0, "Te": 60.0}, "method": "One cell of this glass, which learned potentials quenched from the melt and DFT then relaxed. One cell's values scatter about the glass's. The melts were cooled under a load, which was chosen to bring six trial glasses near their measured densities. So fast a quench leaves more disorder than a real glass has, and the composition may really crystallise or unmix. VASP then calculated the cells in r²SCAN+rVV10 at one k-point, without spin. A cell counts as relaxed if no force is over 0.15 eV/Å. A learned potential proposes how the ions follow a strain or a field, and directions in which it slides are pinned. That can leave one cell's modulus a fifth too high. The moduli are Voigt's averages, an upper bound. Neighbours are counted within 0.4 Å of the sum of their covalent radii but not across four-membered rings, and their means are over the atoms. The mean bond length averages each kind of bond's median. The formation energy is from the elements' crystals and molecules, whose runs had their own cutoff and k-meshes, with no correction. The electrons' responses are plain r²SCAN's. The spectrum is of independent electrons on a finer mesh, with the empty bands raised by HSE06's shift. Tauc's line is fitted where α is 100,000 to 400,000 per cm. The index is at 1550 nm, from that spectrum alone. The index leaves out the defects' absorption, below the Tauc gap or under 0.25 eV in r²SCAN. A nearly gapless cell's index can be a fifth from the others'.", "check_against_measurements": {"summary": "Against measurements on chalcogenide films and glasses, this method's mean error, and its root-mean-square error in a change, were: density 3% low and 4% (32 cases, and 1 with no value); Young's modulus 14% low and 20% (32 cases); index 7% high and 11% (18 cases); dielectric constant κ 4% high and 24% (8 cases, and 2 with no value); Tauc gap 22% low and 29% (27 cases). Over amorphous materials of all sorts, they were 1% high and 2% for 50 bond lengths, and 1% high and 13% for 53 coordination numbers. Between like materials the Tauc gap did no better than predicting no change. There were too few cases to judge dielectric constant κ. No formation energy or thermal conductivity was compared.", "properties": {"density": {"bar": "met", "least_change_taken_as_resolved": "10%"}, "Young's modulus": {"bar": "missed, with an error in a change of 20%, against a bar of 13% and 44% for predicting no change", "least_change_taken_as_resolved": "22%"}, "refractive index": {"bar": "missed, with an error in a change of 11%, against a bar of 3.5% and 22% for predicting no change", "least_change_taken_as_resolved": "13%"}, "mean bond length": {"bar": "missed, with an error in a change of 2.7% among films, against a bar of 2% and 22% for predicting no change", "least_change_taken_as_resolved": "4%"}, "mean coordination number": {"bar": "missed, with an error in a change of 13% (15% among films), against a bar of 10% and 69% for predicting no change", "least_change_taken_as_resolved": "17%"}}, "failed": {"Tauc gap, between like materials": "an error in a change of 29%, against a bar of 9% and 24% for predicting no change"}}, "atoms_in_the_cell": {"As": 36, "Se": 5, "Te": 61}, "density_g_per_cm3": 5.287, "youngs_modulus_gpa": 17.932, "mean_coordination": 2.431, "mean_bond_length_angstrom": 2.65, "formation_energy_ev_per_atom": 0.097, "static_dielectric_constant": 25.542, "refractive_index": 4.261, "tauc_gap_ev": 0.783, "bulk_modulus_gpa": 16.185, "shear_modulus_gpa": 6.816, "electronic_dielectric_constant": 16.171, "hse06_gap_between_levels_at_gamma_ev": 1.041, "failures": [], "structure_from_the_learned_potential": {"cubic_cell_side_angstrom": 14.832, "positions_angstrom": {"As": [[5.752, 8.981, 12.363], [6.382, 11.808, 6.106], [10.483, 13.374, 12.886], [2.126, 13.722, 4.83], [3.812, 6.978, 3.781], [13.261, 0.928, 5.476], [6.281, 9.735, 8.856], [14.192, 3.617, 7.302], [10.642, 2.108, 7.118], [10.979, 7.149, 2.671], [0.605, 10.319, 5.629], [3.969, 5.02, 9.311], [8.855, 1.366, 11.13], [10.921, 0.174, 5.567], [0.885, 9.599, 14.364], [2.471, 3.611, 10.747], [5.416, 13.139, 8.036], [11.549, 14.077, 10.787], [4.475, 13.376, 2.178], [7.353, 7.95, 2.044], [13.583, 5.927, 7.968], [11.927, 10.887, 3.997], [4.237, 9.259, 3.059], [7.942, 0.887, 1.6], [9.755, 4.128, 0.971], [11.288, 6.294, 4.97], [8.074, 4.22, 8.248], [7.596, 7.645, 9.187], [13.321, 9.958, 0.154], [9.863, 12.992, 9.272], [2.842, 11.462, 10.589], [0.975, 6.75, 8.727], [11.887, 10.106, 11.889], [4.02, 11.507, 0.558], [12.364, 3.202, 5.7], [3.113, 13.225, 13.844]], "Se": [[2.316, 5.091, 7.537], [5.027, 3.174, 8.156], [8.038, 10.663, 7.408], [3.141, 12.344, 8.317], [8.328, 14.315, 12.546]], "Te": [[13.93, 8.486, 11.634], [0.599, 5.484, 11.001], [13.771, 12.493, 0.738], [0.333, 10.407, 8.253], [6.381, 2.271, 11.809], [10.653, 2.739, 13.533], [8.495, 3.083, 5.902], [11.425, 12.912, 7.11], [1.528, 14.739, 10.909], [10.639, 9.747, 9.606], [6.549, 6.148, 7.297], [2.752, 3.058, 4.284], [10.372, 5.56, 8.332], [9.516, 9.793, 3.793], [11.533, 0.33, 14.551], [5.89, 1.646, 3.067], [4.993, 14.771, 0.025], [12.891, 6.662, 13.831], [3.674, 8.912, 10.677], [2.927, 7.773, 6.301], [13.844, 6.873, 5.503], [10.366, 6.276, 12.649], [7.311, 3.739, 14.626], [7.979, 13.264, 2.723], [2.101, 3.321, 0.097], [8.55, 5.81, 3.065], [8.352, 0.287, 8.784], [14.549, 12.7, 4.929], [7.754, 14.063, 5.63], [13.42, 2.195, 9.381], [5.062, 7.312, 0.911], [7.638, 12.076, 0.035], [1.387, 6.982, 14.779], [6.553, 6.636, 11.417], [9.892, 8.216, 6.15], [5.419, 4.162, 1.781], [12.466, 5.164, 1.663], [14.567, 2.996, 13.574], [13.428, 9.151, 2.69], [1.867, 10.622, 1.762], [8.552, 8.15, 14.23], [5.067, 0.147, 6.101], [2.13, 14.556, 2.381], [0.242, 3.591, 3.078], [14.768, 14.614, 8.647], [11.423, 12.829, 2.225], [12.599, 9.301, 7.618], [3.861, 4.211, 12.886], [9.978, 2.153, 2.728], [14.442, 0.286, 12.893], [9.798, 10.391, 0.465], [4.762, 1.258, 9.84], [13.841, 1.07, 2.913], [4.754, 12.716, 11.878], [13.341, 12.16, 11.107], [3.296, 10.492, 5.42], [11.208, 4.282, 10.597], [1.945, 1.242, 6.237], [6.308, 8.436, 4.607], [1.234, 6.744, 2.7], [7.482, 10.537, 11.044]]}}, "structure_relaxed_by_dft": {"cubic_cell_side_angstrom": 15.061, "positions_angstrom": {"As": [[5.549, 9.492, 12.139], [5.968, 12.295, 6.249], [10.489, 13.441, 12.918], [2.27, 13.795, 5.53], [3.553, 6.737, 3.319], [13.524, 0.814, 5.563], [5.936, 9.514, 8.438], [14.528, 3.591, 7.269], [10.92, 2.115, 7.182], [11.477, 7.659, 2.731], [0.59, 10.395, 6.271], [4.034, 5.075, 9.549], [8.547, 1.201, 11.6], [11.139, 0.114, 5.693], [1.075, 9.756, 14.86], [2.447, 3.775, 11.005], [5.334, 13.547, 8.39], [11.44, 14.392, 10.828], [4.713, 13.418, 2.534], [7.69, 8.018, 0.973], [13.951, 5.861, 8.072], [12.228, 11.206, 4.305], [4.107, 8.408, 1.559], [8.293, 1.251, 1.458], [10.383, 4.448, 1.402], [11.709, 6.338, 4.781], [8.332, 4.263, 8.178], [7.562, 7.738, 9.021], [13.786, 10.035, 0.555], [9.785, 13.217, 9.331], [2.658, 11.932, 10.947], [1.225, 6.603, 8.603], [11.911, 10.603, 11.779], [4.237, 11.724, 0.737], [12.65, 3.132, 5.696], [3.128, 13.427, 14.378]], "Se": [[2.372, 4.603, 7.847], [5.385, 3.236, 8.752], [7.405, 10.405, 6.766], [3.03, 12.788, 8.671], [8.23, 14.247, 12.808]], "Te": [[13.845, 8.815, 11.888], [0.824, 5.88, 11.146], [14.179, 12.587, 0.698], [0.308, 9.946, 8.845], [6.197, 2.304, 12.511], [10.274, 2.448, 13.366], [8.859, 3.106, 5.867], [11.376, 12.998, 7.235], [1.661, 0.325, 11.764], [10.666, 10.034, 9.539], [6.669, 6.056, 7.202], [2.905, 2.732, 4.192], [10.643, 5.598, 8.36], [9.958, 9.816, 3.974], [11.247, 0.202, 14.698], [6.287, 1.639, 3.094], [4.95, 15.058, 0.508], [12.616, 7.125, 13.748], [3.237, 9.35, 10.861], [3.474, 7.786, 5.723], [14.196, 7.034, 5.725], [10.22, 6.494, 12.555], [7.667, 3.602, 0.098], [8.785, 13.732, 3.054], [1.826, 3.354, 0.202], [9.214, 6.1, 3.114], [8.415, 0.353, 8.745], [14.908, 12.964, 6.123], [7.842, 14.184, 6.147], [13.771, 2.267, 9.416], [5.722, 6.688, 14.95], [8.065, 12.423, 0.739], [1.361, 7.109, 15.033], [6.491, 7.09, 11.381], [10.203, 8.111, 6.28], [5.635, 4.219, 1.948], [12.885, 5.261, 1.981], [14.58, 3.239, 13.8], [13.939, 9.508, 3.208], [2.245, 10.561, 2.046], [8.539, 9.292, 13.841], [5.192, 0.386, 6.412], [2.229, 14.224, 2.997], [0.273, 3.319, 3.283], [0.495, 0.139, 9.234], [11.838, 13.018, 2.305], [12.737, 9.189, 7.729], [3.718, 4.169, 13.279], [10.483, 2.158, 2.685], [14.396, 0.514, 13.243], [10.273, 10.719, 0.471], [4.765, 1.305, 10.326], [14.172, 0.808, 3.003], [4.691, 12.846, 12.355], [13.382, 12.624, 10.92], [3.199, 10.53, 5.724], [11.001, 4.39, 10.879], [2.229, 1.342, 6.511], [6.204, 9.438, 2.735], [0.972, 6.729, 2.685], [6.905, 10.971, 10.411]]}}, "run_times": ["melt and quench on a learned NEP in LAMMPS, and an anneal on PET-MAD-S 1.6, 6 runs (98 to 102 atoms): 793 to 1,327 s each on 4 vCPUs (AMD EPYC).", "r²SCAN+rVV10 relaxation in VASP, 6 runs (98 to 102 atoms): 864 to 3,779 s each on 16 vCPUs (AMD EPYC, Intel Xeon).", "r²SCAN response to a field in VASP, 3 runs (98 to 102 atoms): 5,175 to 9,493 s each on 16 vCPUs (AMD EPYC).", "r²SCAN+rVV10 elastic constants in VASP, 6 runs (98 to 102 atoms): 1,011 to 1,809 s each on 16 vCPUs (AMD EPYC, Intel Xeon).", "HSE06 levels in VASP, 4 runs (98 to 102 atoms): 179 to 347 s each on 16 vCPUs (AMD EPYC, Intel Xeon).", "r²SCAN optical spectrum in VASP, 4 runs (98 to 102 atoms): 499 to 965 s each on 16 vCPUs (AMD EPYC, Intel Xeon).", "r²SCAN+rVV10 force constants in VASP, 2 runs (102 atoms): 600 to 1,936 s each on 16 vCPUs (AMD EPYC).", "r²SCAN response to a field in VASP, with no result: 125 s on 16 vCPUs (AMD EPYC)."]}